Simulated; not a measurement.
{"formula": "C8H8N6O3", "space_group": "P-1", "property": "band gap", "method": {"name": "HSE06, without phonons or spin–orbit coupling, but for the values that name the coupling", "program": "dft", "known_error": ""}, "notes": ["Coordinates of k are in the reciprocal axes of the conventional cell."], "structure": {"cell": {"a": 5.518, "b": 6.792, "c": 12.614, "alpha": 94.34, "beta": 96.3, "gamma": 100.66}, "sites": [["C", "2i", 0.0061, 0.2958, 0.0942], ["C", "2i", 0.0498, 0.7693, 0.5215], ["C", "2i", 0.118, 0.7826, 0.7109], ["C", "2i", 0.1691, 0.3701, 0.1803], ["C", "2i", 0.2087, 0.8391, 0.6184], ["C", "2i", 0.2474, 0.8297, 0.9053], ["C", "2i", 0.2501, 0.3901, 0.3797], ["C", "2i", 0.4836, 0.967, 0.7511], ["H", "2i", -0.0168, 0.7464, 0.3603], ["H", "2i", 0.0606, 0.3253, 0.0162], ["H", "2i", 0.278, 0.8918, 0.4161], ["H", "2i", 0.2621, 0.9771, 0.95], ["H", "2i", 0.3501, 0.4627, 0.178], ["H", "2i", 0.3904, 0.7551, 0.9423], ["H", "2i", 0.3508, 0.9498, 0.2002], ["H", "2i", 0.4327, 0.4813, 0.3769], ["O", "2i", 0.0158, 0.1846, 0.8264], ["O", "2i", 0.2581, 0.3932, 0.7436], ["O", "2i", 0.378, 0.3369, 0.9064], ["N", "2i", 0.1087, 0.808, 0.426], ["N", "2i", 0.1077, 0.3303, 0.2837], ["N", "2i", 0.1793, 0.3449, 0.4719], ["N", "2i", 0.2172, 0.3046, 0.8262], ["N", "2i", 0.2891, 0.8604, 0.7947], ["N", "2i", 0.4425, 0.957, 0.6455]], "relaxed_in": "r²SCAN+rVV10", "starting_structure": "a measured one from the Crystallography Open Database"}, "values": {"band_gap_eV": 3.47, "gap_type": "indirect", "valence_top_at": "zone-boundary point k = (0, 0.5, 0)", "conduction_bottom_at": "zone-boundary point k = (0.5, −0.5, 0)", "least_direct_gap_eV": 3.58, "least_direct_gap_at": "zone-boundary point k = (0.5, −0.5, 0)", "band_gap_with_spin_orbit_eV": 3.47}, "ground_state": {"method": "r²SCAN+rVV10", "program": "dft", "energy_above_hull_meV_per_atom": 353, "band_gap_eV": 2.75, "magnetic_order": "none"}, "notes_on_the_results": {"notes": ["Spin–orbit coupling doesn't change the gap in r²SCAN on this structure, and so is taken not to change HSE06's."]}, "run_times": {"this_property": ["HSE06 single point with band energies (50 atoms, 24 k-points, bands at 4 k-points): 34 s on 32 vCPUs (Intel Xeon).", "r²SCAN single point, 2 runs (50 atoms): 10 s (24 k-points) and 23 s (96 k-points) on 16 vCPUs (Intel Xeon).", "r²SCAN single point with band energies, 3 runs (50 atoms, 24 k-points): from 13 s (bands at 30 k-points) to 19 s (bands at 86 k-points) on 16 vCPUs (Intel Xeon), summing to 48 s.", "r²SCAN+SOC single point with band energies (50 atoms, 24 k-points, with a search for the band edges over many further k-points): 39 s on 16 vCPUs (Intel Xeon).", "Together these used 50 vCPU-minutes.", "Of these, the runs added for a study of the band edges with spin–orbit coupling (methods run: r²SCAN, r²SCAN+SOC) used 32 vCPU-minutes.", "A calculation may also rest on runs that weren't added for it."]}}